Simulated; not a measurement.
{"formula": "Y8InAl2", "space_group": "Immm", "property": "plasma frequency and Fermi velocity", "method": {"name": "r²SCAN", "program": "The DFT code and BoltzTraP2 26.3.1", "known_error": "In our tests on 28 metals, its plasma frequencies missed the measured ones by 13% in the median and were mostly too high, most of all in the magnets Fe and FeSn, at 1.7 and 2.6 times the measured."}, "notes": ["BoltzTraP2 interpolated the bands from 2964 irreducible k-points. The sums over the Fermi surface are at 300 K, without spin–orbit coupling. The plasma frequency is Drude's, unscreened. All electrons are taken to have one mean free path λ, which isn't calculated. Correlations that make electrons heavier are left out.", "These are the figures of the magnetic order that is given, and can change much with that order.", "The remaining notes are on the crystal's structure and ground state.", "r²SCAN can give a metal moments that are too large, or that the real one lacks, and can choose the wrong order."], "structure": {"cell": {"a": 5.006, "b": 8.286, "c": 15.144}, "sites": [["Y", "4g", 0, 0.3043, 0], ["Y", "4i", 0, 0, 0.1501], ["Y", "8l", 0, 0.2155, 0.3427], ["In", "2b", 0, 0.5, 0.5], ["Al", "4j", 0.5, 0, 0.3067]], "relaxed_in": "r²SCAN", "starting_structure": "a calculated one from the Alexandria database"}, "values": {"plasma_frequency_eV": 1.32, "rms_fermi_velocity_1e5_m_per_s": 1.57, "resistivity_times_mean_free_path_1e-16_ohm_m2": 50.3, "lowest_plasma_frequency_eV": 0.78, "highest_plasma_frequency_eV": 1.68, "resistivity_times_mean_free_path_along_best_axis_1e-16_ohm_m2": 36.4, "resistivity_times_mean_free_path_along_worst_axis_1e-16_ohm_m2": 123}, "ground_state": {"method": "r²SCAN", "program": "dft", "energy_above_hull_meV_per_atom": 93, "magnetic_order": "antiferromagnetic"}, "notes_on_the_results": {"notes": ["The plasma frequency is 1.68 eV along b, 1.33 along a and 0.78 along c, with a root mean square of 1.32. On their own k-mesh, these sums have 0.76 states per eV and atom at the Fermi level.", "The resistivity times λ is 36.4 × 10⁻¹⁶ Ω m² along b, 41.6 along a and 123 along c, with a harmonic mean of 50.3."]}, "run_times": {"this_property": ["r²SCAN single point with band energies, 17 runs (22 atoms, 150 k-points, spin-polarised): from 29 s (bands at 36 k-points) to 2.9 min (bands at 494 k-points) on 16 vCPUs, summing to 33 min.", "BoltzTraP2, band interpolation and Boltzmann transport, 6 runs (22 atoms): from 5 s (28 bands, 36 irreducible k-points) to 1.8 min (30 bands, 2,964 irreducible k-points) on 4 vCPUs (AMD EPYC), summing to 2.5 min.", "Together these used 9.0 vCPU-hours."]}}